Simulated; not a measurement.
{"formula": "MgSi2B12", "space_group": "Pnma", "property": "surface energy and band edges", "of": {"face": "(1 0 0)", "termination": "Mg, with 2 Si at 0.13 Å beneath it as cut"}, "method": {"name": "r²SCAN on a slab, with HSE06 for the band edges that are marked so", "program": "dft", "known_error": "In our tests on ten faces, ionisation energies were on average 0.4 eV off in HSE06 and 0.8 in r²SCAN, and up to 1.1 and 1.7 too low (MgO), and seven faces' affinities 0.3 and 0.4 eV off on average, and up to 0.9 and 1.2; the surface energy is untested."}, "notes": ["The band edges are the crystal's own, and leave out the face's states in the gap.", "The slab is bare and stoichiometric. A learned potential (PET-OMat) chose its cut and starting positions, from which r²SCAN relaxed it, with its middle held. A reconstruction may have been missed.", "The remaining notes are on the crystal's structure and ground state.", "The gap in r²SCAN is typically 20 to 30% too narrow, by our tests."], "caution": "Some of these results are doubtful; see the notes after them.", "values": {"surface_energy_J_per_m2": 2.16, "ionisation_energy_eV": 5.26, "electron_affinity_eV": 3.15, "ionisation_energy_hse06_eV": 5.61, "electron_affinity_hse06_eV": 2.97, "gap_at_face_eV": 0.35, "filled_surface_states_above_valence_top_eV": 0.95, "empty_surface_states_below_conduction_bottom_eV": 0.82, "tensile_surface_stress_averaged_over_directions_N_per_m": 0.4, "outer_atoms_move_out_from_slab_middle_A": {"Mg": 0.73}}, "structure": {"cell": {"a": 11.003, "b": 6.113, "c": 8.377}, "sites": [["Mg", "4c", 0.0709, 0.25, 0.1589], ["Si", "4c", 0.0817, 0.25, 0.8679], ["Si", "4c", 0.4155, 0.25, 0.1012], ["B", "4c", 0.1007, 0.25, 0.4454], ["B", "4c", 0.1534, 0.25, 0.6487], ["B", "4c", 0.3526, 0.25, 0.3454], ["B", "4c", 0.403, 0.25, 0.5569], ["B", "8d", 0.1693, 0.5148, 0.9668], ["B", "8d", 0.1728, 0.017, 0.5301], ["B", "8d", 0.2082, 0.5919, 0.1662], ["B", "8d", 0.213, 0.091, 0.3335]], "relaxed_in": "r²SCAN", "starting_structure": "a measured one from the Crystallography Open Database", "slab": {"atoms": 120, "thickness_A": 22.0, "surface_cell": {"a": 6.11, "b": 8.38, "gamma": 90.0}}}, "ground_state": {"method": "r²SCAN", "program": "dft", "energy_above_hull_meV_per_atom": 0, "magnetic_order": "none"}, "notes_on_the_results": {"notes": ["The face's states suggest that broken Si–B bonds are left dangling, and a face that rebonds can have a far lower energy and other band edges.", "The cut breaks 7.8 Mg–B (2.40 to 2.58 Å) and 7.8 Si–B (2.06 to 2.08 Å) bonds per nm², besides 3.9 Mg–Si (2.64 Å) contacts, for the two new faces together."]}, "run_times": {"this_property": ["The learned potential PET-OMat, first guess at the structure, which DFT may not use (60 atoms): 14 s on 4 vCPUs (AMD EPYC).", "The learned potential PET-OMat, screening and relaxations of candidate slabs, 4 runs: from 3.5 min (at most 128 atoms, 1 face) to 19 min (at most 200 atoms, 7 faces) on 16 vCPUs (AMD EPYC), summing to 32 min.", "r²SCAN relaxation in a fixed cell, 7 runs (cell with vacuum): from 23 s (60 atoms, 6 k-points, 11 steps) to 5.2 min (180 atoms, 18 k-points, 6 steps) on 16 vCPUs (AMD EPYC), summing to 15 min.", "r²SCAN single point, 15 runs: from 8 s (60 atoms, 6 k-points, cell with vacuum) to 6.8 min (180 atoms, 36 k-points, cell with vacuum) on 16 vCPUs (AMD EPYC), summing to 23 min.", "r²SCAN single point with band energies, 2 runs (cell with vacuum): 63 s (120 atoms, 20 k-points, bands at 16 k-points) and 3.1 min (180 atoms, 15 k-points, bands at 14 k-points) on 16 vCPUs (AMD EPYC).", "r²SCAN single point with band energies, 2 runs (60 atoms, bands at 1 k-point): 20 s (16 k-points) and 20 s (18 k-points) on 4 vCPUs (AMD EPYC).", "HSE06 single point with band energies (60 atoms, 16 k-points, bands at 4 k-points): 39 s on 32 vCPUs (AMD EPYC).", "HSE06 single point, 2 runs (6 k-points, cell with vacuum): 4.5 min (60 atoms) and 37 min (120 atoms) on 16 vCPUs (AMD EPYC).", "HSE06 single point (120 atoms, 8 k-points, cell with vacuum): 42 min on 32 vCPUs (AMD EPYC).", "Together these used 54 vCPU-hours.", "These runs were for 4 cuts of its faces together."]}}